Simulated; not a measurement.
{"material": "amorphous Hf₄₈Sr₂₂Al₂₀Ba₁₀ oxide", "nominal_atomic_percent": {"Al": 7.75, "Ba": 3.88, "Hf": 18.6, "O": 61.24, "Sr": 8.53}, "how_its_cells_were_made": "The learned potential PET-MAD-S 1.6 cooled 6 melts of about 102 atoms (starting temperature 4400 to 4500 K) at 96 to 99 K/ps, with its pressure corrected to DFT's, to 45% of their starting temperature, and then to 300 K in a few ps. VASP, in r²SCAN+rVV10 without spin, then relaxed each glass's atoms and volume at 0 K. Springs kept the hot anions from pairing. So fast a quench leaves more disorder than a real glass has, and the composition may really crystallise or unmix.", "cell": "Number 5 of 6. One cell's values scatter about the glass's.", "atoms_in_the_cell": {"Al": 8, "Ba": 4, "Hf": 19, "O": 62, "Sr": 8}, "structure": {"method": "A learned potential's quench, last relaxed in r²SCAN+rVV10 by our DFT code.", "cubic_cell_side_angstrom": 11.344, "positions_angstrom": {"Al": [[0.46, 7.49, 8.36], [6.92, 3.98, 8.32], [5.77, 0.7, 10.01], [11.07, 8.57, 11.02], [9.1, 3.7, 6.31], [2.54, 8.28, 1.29], [11.21, 1.45, 5.87], [2.14, 3.7, 1.29]], "Ba": [[3.79, 6.44, 7.38], [1.52, 0.48, 1.98], [8.65, 10.98, 11.07], [8.41, 6.63, 10.2]], "Hf": [[3.5, 8.7, 4.65], [3.28, 5.74, 3.52], [9.49, 9.1, 2.5], [5.31, 3.6, 5.87], [0.51, 3.99, 7.97], [9.59, 9.77, 6.52], [4.07, 3.47, 9.84], [1.7, 3.4, 4.61], [4.92, 5.97, 0.42], [1.81, 6.23, 10.57], [7.44, 6.66, 6.44], [7.72, 3.12, 0.28], [2.95, 1.44, 7.63], [4.16, 0.58, 4.69], [7.18, 9.57, 4.48], [8.55, 1.6, 8.11], [10.79, 2.93, 11.02], [1.54, 9.85, 6.34], [0.14, 0.35, 9.07]], "O": [[2.52, 10.67, 4.68], [9.65, 11.11, 8.09], [2.06, 7.65, 9.11], [7.59, 5.53, 8.13], [5.75, 4.21, 10.96], [10.49, 10.75, 2.13], [0.36, 1.89, 4.2], [4.17, 6.89, 4.89], [3.53, 4.41, 5.23], [9.9, 1.61, 9.63], [9.32, 4.42, 0.02], [0.66, 5.96, 7.57], [5.3, 10.38, 10.3], [7.13, 7.68, 4.6], [5.17, 10.03, 4.42], [1.98, 11.06, 8.14], [5.18, 3.9, 7.98], [0.06, 8.88, 7.4], [3.46, 9.08, 6.69], [9.29, 1.9, 0.76], [4.54, 0.59, 6.77], [3.26, 2.95, 0.22], [0.35, 3.91, 5.97], [0.96, 7.75, 0.66], [1.29, 5.34, 3.82], [10.96, 7.23, 9.87], [9.5, 1.95, 5.93], [7.58, 9.9, 2.48], [1.53, 8.26, 5.15], [2.84, 9.94, 1.01], [4.1, 0.65, 2.71], [7.61, 2.93, 9.5], [9.87, 3.64, 7.94], [0.63, 4.52, 10.12], [4.31, 1.49, 9.32], [6.55, 6.89, 0.63], [9.31, 9.62, 4.5], [2.56, 3.35, 8.35], [11.24, 11.02, 5.9], [7.09, 0.47, 8.85], [0.15, 10.08, 10.28], [9.06, 7.85, 6.82], [6.42, 1.35, 0.2], [9.52, 8.62, 0.46], [4.84, 5.33, 2.3], [9.85, 7.2, 3.02], [0.45, 3.21, 1.39], [2.19, 5.44, 1.11], [7.44, 3.04, 6.88], [0.63, 1.77, 7.49], [2.81, 3.41, 2.88], [8.95, 5.16, 5.4], [7.41, 3.5, 2.17], [3.57, 5.43, 9.98], [3.56, 7.49, 0.09], [5.49, 2.18, 4.54], [7.63, 10.38, 6.26], [6.07, 7.66, 7.38], [3.01, 7.73, 2.85], [2.75, 1.93, 5.64], [0.88, 1.51, 10.48], [6.26, 5.16, 5.42]], "Sr": [[3.01, 9.72, 9.97], [11.08, 5.67, 1.83], [10.99, 6.56, 5.28], [5.24, 10.32, 1.42], [9.47, 1.47, 3.15], [7.35, 5.75, 3.16], [5.71, 9.99, 7.68], [5.08, 2.72, 2.1]]}}, "density": {"method": "The volume that VASP's r²SCAN+rVV10 gave after the learned potential's quench.", "known_error": "It was 4% from the measured density (root mean square) in 45 oxide glasses and dense films.", "g_per_cm3": 6.65}, "thermal_conductivity": {"method": "Calculated by the harmonic theory of Allen and Feldman, in r²SCAN+rVV10 without spin, by our plane-wave PAW DFT code. That relaxed the cell's atoms again at its volume, to 0.003 eV/Å, and found its force constants by perturbation theory, at 500 eV and Γ. They were interpolated to 4×4×4 wavevectors, with the long-ranged forces of the Born charges. A mode's diffusivity sums its couplings to the others by the heat flux, and we gave that sum's delta function a Gaussian's standard deviation of 1 meV, which is four spacings of the lower half of the modes. The modes have Bose–Einstein statistics, and the structure is frozen at every temperature. Anharmonicity, the long free paths of sound waves, any electrons' heat and a film's interfaces are left out.", "known_error": "It usually reads low, and it failed its check on films. For about 55 bulk oxide glasses at room temperature, it gave a median 0.8 of the measured value, and 0.65 to 1.1 for eight in ten. About a quarter of those were measured as diffusivities, which we multiplied by our own heat capacities. For 19 oxide and nitride films the median was 0.8 too, but that range was 0.5 to 1.6, and it predicted the changes between one laboratory's films no better than assuming none. In–Zn and In–Ga–Zn oxides read 0.45 to 0.75, and no oxide of Hf or Zr could be checked. Other temperatures are nearly unchecked, and the cold values can be much lower still, as Si₃N₄'s was at 100 K.", "at_300_k_w_per_m_k": 0.648, "along_x_y_and_z_at_300_k_w_per_m_k": [0.637, 0.674, 0.634], "by_temperature_w_per_m_k": {"100 K": 0.345, "150 K": 0.459, "200 K": 0.544, "250 K": 0.605, "300 K": 0.648, "400 K": 0.703, "500 K": 0.734, "600 K": 0.752}}, "dielectric_response": {"method": "Perturbation theory in r²SCAN+rVV10 by our DFT code, on a shifted 2×2×2 mesh, with the ions' part from the harmonic modes at Γ. One soft mode can dominate that part in a cell.", "known_error": "These weren't themselves checked against measurements. In 356 oxide cells both constants were a median 2% above those of a method in VASP, whose static constant erred by about 25% against measured oxides. That one was 1.6 to 1.8 times too high for five of nine films with much La or Zr, and only 0.4 to 0.6 of the four highest measured constants, those of Nb₂O₅, SrTa₂O₆, LaLuO₃ and a bismuth borate.", "electronic_dielectric_constant": 3.56, "static_dielectric_constant": 15.8, "mean_born_charges_e": {"Al": 2.71, "Ba": 2.71, "Hf": 4.57, "O": -2.26, "Sr": 2.57}}, "run_times": ["r²SCAN+rVV10 relaxation, perturbation theory with a field and Allen–Feldman sums in our DFT code (101 atoms): 779 s on 16 vCPUs (AMD EPYC)."]}